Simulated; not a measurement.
{"formula": "La2Rh2Zn", "space_group": "C2/c", "property": "optical response and colour of a metal", "method": {"name": "r²SCAN", "program": "dft", "known_error": "In our tests on 21 metals, its reflectance near 633 nm missed the measured one by 4 percentage points in the median, but by 19 to 28 in copper, TiN and AuAl₂, and in an earlier test by 38 in VN."}, "notes": ["The spectrum is that of independent particles, without local fields or spin–orbit coupling. The free electrons' damping isn't calculated, but taken as 0.1 eV. The transitions between bands are smeared by 0.1 eV, and their lifetimes, which would smooth peaks and dips, are left out.", "A reflectance is a flat surface's at normal incidence, and the colour is that of its mirror reflection in daylight. They and ε are means over polarisations. The film is free-standing and has that mean ε, and the sunlight is AM1.5G. The sphere is far smaller than the wavelength, and a value for a range is a mean over photon energy.", "r²SCAN misplaces the f levels of La, so the transitions from or to them are unreliable.", "The lowest plasmon is taken as the first energy at which ε₁ rises through zero with an ε₂ under 2, or under 5 if that zero is sharp. The strongest peak of energy loss can lie far higher. Over 8 eV ε₁ often grazes zero, so the plasmon can be many eV wide, and another zero could have counted. Its energy hasn't been tested against measurement."], "structure": {"cell": {"a": 10.23, "b": 5.573, "c": 8.162, "beta": 108.97}, "sites": [["La", "8f", 0.1472, 0.152, 0.1501], ["Rh", "8f", 0.1311, 0.3526, 0.5243], ["Zn", "4e", 0, 0.625, 0.25]], "relaxed_in": "r²SCAN", "starting_structure": "a calculated one from the Alexandria database"}, "values": {"unscreened_plasma_energy_of_free_electrons_eV": 2.67, "least_unscreened_plasma_energy_over_polarisations_eV": 2.53, "polarisation_of_plasmon_and_onset": "none, as they are those of the mean ε", "lowest_plasmon_eV": 11.59, "interband_onset_eV": null, "reflectance_percent": {"450 nm": 52, "550 nm": 50, "633 nm": 51, "650 nm": 52}, "permittivity_at_633_nm": {"ε1": 3.5, "ε2": 20}, "interband_ε2": {"0.5 eV": 75, "0.75 eV": 39, "1 eV": 26, "1.25 eV": 24, "1.5 eV": 22, "2 eV": 19, "3 eV": 17, "5 eV": 7.6}, "colour_CIELAB": {"L*": 76, "a*": 1, "b*": -1, "C*": 1}, "sunlight_absorbed_by_an_opaque_piece_percent": 45, "daylight_through_a_10_nm_film_percent": 23, "width_of_hyperbolic_range_eV": 0.0, "absorption_of_a_small_sphere_in_water_um2_per_um3": {"400 to 700 nm": 13, "700 to 1350 nm": 5.6}, "mean_interband_ε2_from_800_to_2500_nm": 33}, "ground_state": {"method": "r²SCAN", "program": "dft", "energy_above_hull_meV_per_atom": 22, "magnetic_order": "none"}, "notes_on_the_results": {"notes": ["The free electrons' plasma energy is 2.67 eV (2.8 nearly perpendicular to the bc plane, 2.7 along b and 2.5 at 4° from c). The mean ε₁ first rises through zero at 0.99 eV, but with an ε₂ of 27 that is too damped to count as a plasmon. The lowest zero that is sharp, or has little loss, is the plasmon at 11.59 eV.", "The mean ε₂ of the transitions between bands is already over 1 at 0.3 eV, the lowest energy that is looked at, so no onset is given. A clear window, in which it stays under 1 just above the plasmon, is looked for only where the plasmon lies under 5 eV.", "At 633 nm, depending on the polarisation, the reflectance runs from 48 to 54%, a contrast of 6 points.", "The absorption of a small sphere of it in water has no strong, clear peak between 0.5 and 5 eV, but rises to 72 μm² per μm³ by 5 eV. The sphere's plasmon needs ε₁ near −3.5 and a small ε₂.", "From 0.83 eV to 1.61 eV, ε₁ is negative for one polarisation and positive for another, and that is the widest of several such stretches. But to count as hyperbolic it has to be larger in size than ε₂ in both, and no such range is 0.05 eV wide. Within that stretch it comes nearest at 1.00 eV, where ε is −8.5 + 28i at 25° from a and 9.0 + 31i at 44° from c."]}, "run_times": {"this_property": ["r²SCAN single point with independent-particle optics (10 atoms, 300 k-points, 150-point k-mesh for the optics, 200 bands, k·p interpolation between the k-points): 57 s on 16 vCPUs (AMD EPYC)."]}}